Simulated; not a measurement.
{"material": "HfO2 with Y on 12.5% of the cation sites and compensating vacancies on 3.12% of the O sites, with the dopants in quasi-random arrangement 3, stress-free", "series": ["HfO2 with 4 Y on cation sites and 2 anion vacancies, in a cell of 32 formula units, stress-free: the dopants' arrangement changes", "HfO2 with 4 X on cation sites and 2 anion vacancies, in a cell of 32 formula units, with the dopants in quasi-random arrangement 3, stress-free: the element X changes", "HfO2 with 2n Y on cation sites and n anion vacancies, in a cell of 32 formula units, with the dopants in quasi-random arrangement 3, stress-free: the number n changes"], "method": "Plane-wave PAW DFT in our DFT code, with static nuclei, in a neutral periodic cell of 32 formula units, Hf28Y4O62. Structures were searched with the learned potential PET-MAD, which also proposed the steps, and relaxed on r²SCAN+rVV10's forces at the k-point (¼, ¼, ¼). Values in r²SCAN, PBEsol and LDA are each relaxed again in that functional, on its own lattice, and HSE06's are single points on the r²SCAN+rVV10 structures. Energies, gaps and charges are taken on four k-points that include Γ, after a search for lower electronic states, which also tries spin in the main method, and in the others if the gap is narrow. A gap is between the last filled and the first empty level there, a defect's included. The smooth cutoff is centred at 570 eV, or 510 eV in HSE06. The cell's edges are free and its angles held, but for the monoclinic phase's own. The polar phase's long axis is a, its polar and spacer layers alternate along b, and its polar axis is c. Space groups are those of the pure oxides. Each phase was tested for a plateau by relaxing its atoms further, towards 0.001 eV/Å, and then its cell if they moved, and any fall of over 0.5 meV per formula unit was kept. The cations are in one fixed quasi-random arrangement. Coordinations are Hoppe's effective ones, with their weighted bond lengths. PET-MAD tried each compensating vacancy or guest anion on each site in turn, separately in each stress-free phase. With several such vacancies that reaches only a few of their arrangements, so a phase's lowest one may lie several to tens of meV per formula unit under the one that is given. The search for the tetragonal phase leans against forms in which Hf and Zr lose their eighth bond, and of two searches for a sevenfold phase, one that keeps it whole is preferred to one that half collapses. Two cells' levels are lined up by the mean electrostatic potential at their O atoms. There is no vibrational, surface or interface energy.", "known_errors": ["The checks against measurements give mean differences, for r²SCAN+rVV10 unless another method is named. Our marks were set beforehand. A value's is in brackets, and changes between compositions or stresses have to be within 50% of their size, with 80% going the right way.", "The polar phase's lattice constants, against measured ones of HfO2 with Ce, Y or Zr and of ZrO2: 0.6% off on 16 values (mark 1%). This met our marks.", "The HSE06 gap, against a film of Hf0.5Zr0.5O2: 6% too high on 1 value (mark 10%). This met our marks.", "The tetragonal phase's energy over the monoclinic's at 0 K, against the heats of that change in hot HfO2 and ZrO2: 28% too high on 2 values (mark 30%); the change is 98% off. This missed our marks.", "Whether the dopants with which one lab found a high remanent polarisation (Y, La, Sr, Ba, Nd, Sm and Er) favour polar over monoclinic HfO2, at 6.25%, more than those with a low one (Al, Ga, In, Mg, Co and Ni): 42 of 42 pairs go the right way. This met our marks. The order within either group wasn't tested.", "Which way HfO2's phases move with more Y, Sr, Ba, Mg or Ce, against experiment: 5 of 6 go the right way. This met our marks. The wrong one is Mg's.", "Other dopants weren't checked, nor the effects of vacancies or strain.", "VASP's r²SCAN+rVV10 differs by 6% on 23 energies (of 36 meV per formula unit on average).", "In undoped crystals, on 33 energies (of 47 meV per formula unit on average), the differences from the RPA are 6% for r²SCAN+rVV10, 33% for r²SCAN, 13% for PBEsol, 35% for LDA and 50% for HSE06.", "A doped cell's stress-free phases are searched twice, the second time harder. So a lower form may remain.", "Another quasi-random arrangement of the dopants changed 84 energies between phases by 24% on average, and 28 meV per formula unit at most."], "energy_over_the_polar_phase_meV_per_formula_unit": {"monoclinic (P2₁/c)": {"r²SCAN+rVV10": -21.1, "r²SCAN": -36.5, "PBEsol": -37.7, "LDA": -26.6, "HSE06": -47.3, "methods_agree_on_the_sign": "yes"}, "antipolar orthorhombic (Pbca)": {"r²SCAN+rVV10": -4.7, "r²SCAN": -2.5, "PBEsol": -4.4, "LDA": -6.1, "HSE06": -2.3, "methods_agree_on_the_sign": "yes"}, "tetragonal (P4₂/nmc)": {"r²SCAN+rVV10": -9.3, "r²SCAN": -2.7, "PBEsol": -9.5, "LDA": -26.2, "HSE06": -7.8, "methods_agree_on_the_sign": "yes"}}, "lowest_of_these": {"r²SCAN+rVV10": "monoclinic", "r²SCAN": "monoclinic", "PBEsol": "monoclinic", "LDA": "monoclinic or tetragonal (within 2 meV)", "HSE06": "monoclinic"}, "changes": {"from": "HfO2 with Y on 12.5% of the cation sites and compensating vacancies on 3.12% of the O sites, stress-free", "the polar phase's own energy, in meV per formula unit": {"r²SCAN+rVV10": 3.5, "r²SCAN": 3.9, "PBEsol": 4.4, "LDA": 4.7, "HSE06": 5.1, "methods_agree_on_the_sign": "yes"}, "the monoclinic (P2₁/c) phase's energy over the polar phase's, in meV per formula unit": {"r²SCAN+rVV10": -1.4, "r²SCAN": -1.3, "PBEsol": -4.0, "LDA": -5.4, "HSE06": -3.7, "methods_agree_on_the_sign": "too close to tell"}, "the antipolar orthorhombic (Pbca) phase's energy over the polar phase's, in meV per formula unit": {"r²SCAN+rVV10": 0.3, "r²SCAN": 0.6, "PBEsol": -1.4, "LDA": -3.1, "HSE06": -0.8, "methods_agree_on_the_sign": "too close to tell"}, "the tetragonal (P4₂/nmc) phase's energy over the polar phase's, in meV per formula unit": {"r²SCAN+rVV10": 0.6, "r²SCAN": 1.0, "PBEsol": -0.2, "HSE06": -0.3, "methods_agree_on_the_sign": "too close to tell", "note": "In the other case the tetragonal cell has lost many of its eighth bonds."}, "the polar phase's gap, in eV": {"r²SCAN+rVV10": 0.0, "r²SCAN": -0.01, "PBEsol": -0.06, "LDA": -0.07, "HSE06": -0.05, "methods_agree_on_the_sign": "too close to tell"}, "the polar phase's last filled and first empty levels, in eV": {"HSE06": [0.01, -0.04]}}, "phases": {"polar orthorhombic (Pca2₁)": {"search": "PET-MAD relaxed 187 starts, of which 175 kept this phase, and r²SCAN+rVV10 refined 18.", "r²SCAN+rVV10": {"a_b_c_A": [5.237, 5.068, 5.097], "volume_per_cation_site_A3": 33.83, "by_element": {"Y": {"coordination": 6.8, "bond_A": 2.286, "bader_charge_e": 2.25}, "Hf": {"coordination": 6.5, "bond_A": 2.123, "bader_charge_e": 2.72}, "O": {"coordination": 3.3, "bond_A": 2.136, "bader_charge_e": -1.37}}, "mean_anion_shifts_from_fluorite_A": {"tetragonal_along_a": 0.304, "polar_along_c": 0.235, "antipolar_along_c": 0.235}, "rms_shift_from_the_pure_phase_A": 0.21}, "r²SCAN": {"a_b_c_A": [5.254, 5.08, 5.113]}, "PBEsol": {"a_b_c_A": [5.233, 5.066, 5.094]}, "LDA": {"a_b_c_A": [5.184, 5.025, 5.05]}, "gap_eV": {"r²SCAN+rVV10": 4.27, "r²SCAN": 4.32, "PBEsol": 3.77, "LDA": 3.75, "HSE06": 5.36}, "lowest_sites_found": [{"what": "anion vacancy", "bonded_sites": ["Hf", "Hf", "Hf"], "nearest_dopant_A": 3.4, "nearest_vacancy_A": 3.0}, {"what": "anion vacancy", "bonded_sites": ["Hf", "Hf", "Hf"], "nearest_dopant_A": 4.2, "nearest_vacancy_A": 3.0}]}, "monoclinic (P2₁/c)": {"search": "PET-MAD relaxed 171 starts, of which 171 kept this phase, and r²SCAN+rVV10 refined 18.", "r²SCAN+rVV10": {"a_b_c_A": [5.297, 5.137, 5.194], "angles_deg": [90.0, 90.0, 98.8], "volume_per_cation_site_A3": 34.92, "by_element": {"Y": {"coordination": 6.1, "bond_A": 2.234, "bader_charge_e": 2.23}, "Hf": {"coordination": 6.6, "bond_A": 2.124, "bader_charge_e": 2.72}, "O": {"coordination": 3.4, "bond_A": 2.135, "bader_charge_e": -1.37}}}, "r²SCAN": {"a_b_c_A": [5.321, 5.156, 5.201], "angles_deg": [90.0, 90.0, 99.0]}, "PBEsol": {"a_b_c_A": [5.302, 5.141, 5.192], "angles_deg": [90.0, 90.0, 99.2]}, "LDA": {"a_b_c_A": [5.251, 5.095, 5.152], "angles_deg": [90.0, 90.0, 99.2]}, "gap_eV": {"r²SCAN+rVV10": 3.99, "r²SCAN": 4.08, "PBEsol": 3.61, "LDA": 3.54, "HSE06": 5.14}, "last_filled_and_first_empty_levels'_shifts_from_the_polar_phase_eV": {"HSE06": [-0.03, -0.25]}, "lowest_sites_found": [{"what": "anion vacancy", "bonded_sites": ["Hf", "Y", "Y"], "nearest_dopant_A": 2.0, "nearest_vacancy_A": 8.6}, {"what": "anion vacancy", "bonded_sites": ["Hf", "Hf", "Y"], "nearest_dopant_A": 2.1, "nearest_vacancy_A": 8.6}]}, "antipolar orthorhombic (Pbca)": {"search": "PET-MAD relaxed 171 starts, of which 171 kept this phase, and r²SCAN+rVV10 refined 18.", "r²SCAN+rVV10": {"a_b_c_A": [5.216, 5.062, 5.104], "volume_per_cation_site_A3": 33.69, "by_element": {"Y": {"coordination": 6.7, "bond_A": 2.284, "bader_charge_e": 2.25}, "Hf": {"coordination": 6.6, "bond_A": 2.128, "bader_charge_e": 2.72}, "O": {"coordination": 3.4, "bond_A": 2.14, "bader_charge_e": -1.37}}}, "r²SCAN": {"a_b_c_A": [5.227, 5.075, 5.12]}, "PBEsol": {"a_b_c_A": [5.212, 5.059, 5.101]}, "LDA": {"a_b_c_A": [5.168, 5.018, 5.056]}, "gap_eV": {"r²SCAN": 4.54, "PBEsol": 3.98, "LDA": 3.95, "HSE06": 5.61}, "last_filled_and_first_empty_levels'_shifts_from_the_polar_phase_eV": {"HSE06": [-0.08, 0.18]}, "lowest_sites_found": [{"what": "anion vacancy", "bonded_sites": ["Hf", "Hf", "Y"], "nearest_dopant_A": 2.1, "nearest_vacancy_A": 2.7}, {"what": "anion vacancy", "bonded_sites": ["Hf", "Hf", "Hf"], "nearest_dopant_A": 4.4, "nearest_vacancy_A": 2.7}]}, "tetragonal (P4₂/nmc)": {"search": "PET-MAD relaxed 171 starts, of which 168 kept this phase, and r²SCAN+rVV10 refined 16.", "r²SCAN+rVV10": {"a_b_c_A": [5.099, 5.093, 5.13], "volume_per_cation_site_A3": 33.31, "by_element": {"Y": {"coordination": 7.8, "bond_A": 2.327, "bader_charge_e": 2.26}, "Hf": {"coordination": 6.7, "bond_A": 2.139, "bader_charge_e": 2.73}, "O": {"coordination": 3.5, "bond_A": 2.158, "bader_charge_e": -1.38}}, "rms_shift_from_the_pure_phase_A": 0.22, "share_of_Hf_and_Zr_with_eight_bonds_of_those_that_vacancies_allow": 0.81}, "r²SCAN": {"a_b_c_A": [5.112, 5.105, 5.151]}, "PBEsol": {"a_b_c_A": [5.095, 5.088, 5.125]}, "LDA": {"a_b_c_A": [5.044, 5.056, 5.061]}, "gap_eV": {"r²SCAN+rVV10": 4.88, "r²SCAN": 4.91, "PBEsol": 4.33, "LDA": 4.36, "HSE06": 6.03}, "last_filled_and_first_empty_levels'_shifts_from_the_polar_phase_eV": {"HSE06": [-0.05, 0.62]}, "lowest_sites_found": [{"what": "anion vacancy", "bonded_sites": ["Hf", "Hf", "Hf", "Hf"], "nearest_dopant_A": 4.0, "nearest_vacancy_A": 5.7}, {"what": "anion vacancy", "bonded_sites": ["Hf", "Hf", "Hf", "Hf"], "nearest_dopant_A": 4.0, "nearest_vacancy_A": 5.7}]}, "non-polar orthorhombic (Pbcn)": {"search": "PET-MAD relaxed 387 starts, of which 162 kept this phase, and r²SCAN+rVV10 refined 18.", "not_found": "In r²SCAN+rVV10 it relaxed to a structure nearer to the polar phase. It ended 0.17 Å rms from the pure polar phase, with 1 atom over 0.7 Å from its sites, and 11% of the way to the antipolar phase. That end lies at +37.3 meV per formula unit from the polar phase."}}, "r²SCAN+rVV10_structure_of_the_polar_phase": {"cell_A": [[10.475, 0.0, 0.0], [0.0, 10.137, 0.0], [0.0, 0.0, 10.195]], "fractional_positions": {"Y": "0.0065 0.0039 0.0027; 0.2630 0.2402 0.5085; 0.2386 0.5086 0.2501; 0.7465 0.0027 0.7548", "Hf": "0.0100 0.0173 0.4973; 0.9832 0.2451 0.2476; 0.9860 0.2423 0.7588; 0.0167 0.5056 0.9988; 0.0189 0.5093 0.4973; 0.9909 0.7333 0.2335; 0.9791 0.7198 0.7457; 0.2335 0.0133 0.2539; 0.2539 0.0109 0.7655; 0.2669 0.2444 0.0028; 0.2351 0.5060 0.7497; 0.2679 0.7431 0.9950; 0.2657 0.7439 0.4976; 0.5165 0.0121 0.0029; 0.5219 0.0128 0.4982; 0.4816 0.2411 0.2498; 0.4905 0.2421 0.7529; 0.5152 0.5101 0.0018; 0.5126 0.5087 0.4961; 0.4816 0.7474 0.2503; 0.4806 0.7415 0.7459; 0.7341 0.0129 0.2432; 0.7634 0.2463 0.0015; 0.7659 0.2448 0.5017; 0.7319 0.5110 0.2501; 0.7290 0.5024 0.7490; 0.7611 0.7402 0.9961; 0.7516 0.7370 0.5010", "O": "0.1347 0.1445 0.1287; 0.1111 0.1467 0.3751; 0.1290 0.0974 0.6354; 0.1277 0.1513 0.8738; 0.0609 0.4086 0.1721; 0.1788 0.4234 0.4416; 0.0679 0.4070 0.6773; 0.1859 0.4141 0.9325; 0.1265 0.6553 0.1132; 0.1083 0.6566 0.3751; 0.1302 0.6486 0.6233; 0.1126 0.6385 0.8691; 0.0655 0.9106 0.2025; 0.1677 0.9070 0.4401; 0.1685 0.8930 0.9050; 0.3813 0.1010 0.1271; 0.3736 0.1007 0.3752; 0.3962 0.0979 0.6351; 0.3727 0.1113 0.8826; 0.3216 0.3314 0.1763; 0.4360 0.3460 0.4224; 0.3187 0.3359 0.6993; 0.4376 0.3424 0.9347; 0.3895 0.6186 0.1184; 0.3721 0.6167 0.3781; 0.3809 0.6046 0.6251; 0.3646 0.6084 0.8731; 0.3140 0.8458 0.1722; 0.4299 0.8483 0.4267; 0.3115 0.8411 0.6745; 0.4229 0.8536 0.9133; 0.6290 0.1490 0.1246; 0.6226 0.1453 0.3730; 0.6339 0.1484 0.6211; 0.6174 0.1451 0.8783; 0.5668 0.4159 0.1815; 0.6865 0.4176 0.4318; 0.5645 0.4104 0.6774; 0.6826 0.4144 0.9291; 0.6359 0.6494 0.1259; 0.6136 0.6471 0.3746; 0.6316 0.6407 0.6253; 0.6124 0.6476 0.8736; 0.5682 0.9132 0.1827; 0.6958 0.9063 0.4185; 0.5852 0.8883 0.6591; 0.6721 0.9054 0.9417; 0.8746 0.1173 0.1311; 0.8674 0.1010 0.3777; 0.8924 0.1212 0.6231; 0.8677 0.1230 0.8791; 0.8134 0.3469 0.1790; 0.9290 0.3484 0.4220; 0.8160 0.3424 0.6798; 0.9306 0.3469 0.9270; 0.8804 0.6048 0.1190; 0.8644 0.6367 0.3713; 0.8713 0.6023 0.6246; 0.8662 0.6054 0.8710; 0.8307 0.8505 0.1586; 0.9114 0.8526 0.5850; 0.9003 0.8537 0.8664"}}, "run_times": ["one phase's search with PET-MAD, and its r²SCAN+rVV10 relaxations in our DFT code, 10 runs (94 atoms): 890 to 6,128 s each on 8 vCPUs (AMD EPYC, Intel Xeon).", "tighter r²SCAN+rVV10 relaxations of the phases in our DFT code, 4 runs (94 atoms): 84 to 144 s each on 8 vCPUs (Intel Xeon).", "r²SCAN+rVV10 single points in our DFT code, with a search for lower electronic states and Bader charges (94 atoms): 4,199 s on 8 vCPUs (Intel Xeon).", "the phases, bands and saddle relaxed again in r²SCAN, in our DFT code, with steps from PET-MAD (94 atoms): 1,313 s on 8 vCPUs (AMD EPYC).", "tighter r²SCAN relaxations of the phases in our DFT code (94 atoms): 695 s on 8 vCPUs (Intel Xeon).", "r²SCAN single points in our DFT code, with a search for lower electronic states (94 atoms): 688 s on 8 vCPUs (AMD EPYC).", "the phases, bands and saddle relaxed again in PBEsol, in our DFT code, with steps from PET-MAD (94 atoms): 1,195 s on 8 vCPUs (AMD EPYC).", "tighter PBEsol relaxations of the phases in our DFT code (94 atoms): 387 s on 8 vCPUs (AMD EPYC).", "PBEsol single points in our DFT code, with a search for lower electronic states (94 atoms): 348 s on 8 vCPUs (Intel Xeon).", "the phases, bands and saddle relaxed again in LDA, in our DFT code, with steps from PET-MAD (94 atoms): 2,173 s on 8 vCPUs (Intel Xeon).", "tighter LDA relaxations of the phases in our DFT code (94 atoms): 559 s on 8 vCPUs (Intel Xeon).", "LDA single points in our DFT code, with a search for lower electronic states (94 atoms): 205 s on 8 vCPUs (Intel Xeon).", "HSE06 single points in our DFT code, with a search for lower electronic states (94 atoms): 3,465 s on 16 vCPUs (Intel Xeon)."]}